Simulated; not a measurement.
{"formula": "BaSrAuGeSi2", "space_group": "Fmmm", "property": "electric field gradients and quadrupole couplings", "method": {"name": "r²SCAN", "program": "dft", "known_error": "These runs use's own PAW data, which differ from the ground state's."}, "notes": ["The gradients are for atoms at rest. Vzz is the tensor's principal value of largest size. A coupling is the size of eQVzz/h, for the isotope's tabulated quadrupole moment Q (Stone, IAEA, INDC(NDS)-0833, 2021).", "Spin–orbit coupling is left out, which can move the gradients at and beside Au. In our tests it moved some heavy elements' by next to nothing, and Bi's in Bi₂Se₃ by over half."], "caution": "Some of these results are doubtful; see the notes after them.", "structure": {"cell": {"a": 8.526, "b": 9.651, "c": 14.85}, "sites": [["Ba", "8f", 0.25, 0.25, 0.25], ["Sr", "8h", 0, 0.2454, 0], ["Au", "8i", 0, 0, 0.3432], ["Ge", "8i", 0, 0, 0.1619], ["Si", "16n", 0.2476, 0, 0.079]], "relaxed_in": "r²SCAN", "starting_structure": "a calculated one from the Open Quantum Materials Database"}, "values": {"sites": {"Ba": {"Vzz_1e21_V_per_m2": -4.3, "asymmetry": 0.96, "isotope": "137Ba", "quadrupole_coupling_size_MHz": 24.5, "highest_NQR_line_MHz": 14.0}, "Sr": {"Vzz_1e21_V_per_m2": -1.23, "asymmetry": 0.98, "isotope": "87Sr", "quadrupole_coupling_size_MHz": 9.09, "highest_NQR_line_MHz": 1.39}, "Au": {"Vzz_1e21_V_per_m2": 35.7, "asymmetry": 0.65, "Vzz_axis": "along b", "isotope": "197Au", "quadrupole_coupling_size_MHz": 472, "highest_NQR_line_MHz": 252}, "Ge": {"Vzz_1e21_V_per_m2": -6.4, "asymmetry": 0.46, "isotope": "73Ge", "quadrupole_coupling_size_MHz": 30.3, "highest_NQR_line_MHz": 4.97}, "Si": {"Vzz_1e21_V_per_m2": 1.86, "asymmetry": 0.36}}}, "ground_state": {"method": "r²SCAN", "program": "dft", "energy_above_hull_meV_per_atom": 17, "magnetic_order": "none"}, "notes_on_the_results": {"notes": ["By Löwdin's projections in the DFT code, Au's d orbitals hold 9.60 electrons, and dxy + dx²−y² − (dxz + dyz)/2 − dz² is −0.05, with z along the axis of Vzz. These counts move charge from anions to cations, so they compare only between sites with like neighbours, and to about 0.03 electron. A positive imbalance makes Vzz more positive, but uneven p orbitals, which aren't counted, often outweigh it.", "The gradient at Au is less sure than the known error says. Those of linear gold(I) were 11 to 38% too small, and those of square-planar gold(III) up to 1.9 mm/s off, most of all where the measured one is near zero.", "At Ba, Sr, Ge and Si, a coarser mesh of k-points may change the gradient by up to a quarter, or by 0.04 × 10²¹ V/m² where it is small.", "Where the asymmetry is near 1, Vzz's sign and axis say little."]}, "run_times": {"this_property": ["r²SCAN single point with electric field gradients (12 atoms, 720 k-points): 36 s on 4 vCPUs (Intel Xeon).", "r²SCAN single point with electric field gradients on a coarser k-mesh as a check (12 atoms, 288 k-points): 26 s on 4 vCPUs (Intel Xeon).", "r²SCAN single point (12 atoms, 288 k-points): 14 s on 16 vCPUs (Intel Xeon).", "Together these used 7.9 vCPU-minutes."]}}